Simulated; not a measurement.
{"step": "Hf(N(CH3)2)2(Cp)* → Hf(N(CH3)2)(Cp)* + N(CH3)2*", "abbreviations": {"Cp": "cyclopentadienyl, C5H5"}, "face": "HfSi(210)", "about": "Part of a network of reactions for the thermal atomic layer deposition of HfSi on itself. The slab was cut from the crystal at rev-vdW-DF2's lattice (a = 6.878, b = 3.778, c = 5.234 Å), and is 6.0 Å thick, with its lowest 42% of atoms held and Si outermost. In rev-vdW-DF2 it had the lowest surface energy of 39 endings of 9 low-index faces that aren't polar, each in its smallest cell, at chemical potentials midway between those of the film's equilibria with its two neighbouring solids. In rev-vdW-DF2's tests of this slab with Cl, CO and an adatom, a finer k-mesh than the energies' moved an energy of adsorption by up to 0.004 eV (0.2%), a wider cell (where the site was the same) by 0.009 eV (0.5%), and more held layers by 0.07 eV (4.1%), where the percentages are of those energies' mean size.", "method": "Plane-wave PAW DFT in our DFT code. rev-vdW-DF2 made the structures and vibrations, from starts that learned potentials proposed, and r²SCAN+rVV10, optB88-vdW and RPBE are single points on those structures. optB88-vdW is close kin to rev-vdW-DF2, so their agreement shows little, and RPBE has no dispersion, so it binds large fragments too weakly. A star marks what is adsorbed. Each fragment is alone in its cell on a clean face, where a film that grows is crowded and rough. Energies are electronic, with no zero-point energy unless they say so. The slab is Hf48Si48, with its lowest 40 atoms held, in a cell of 2.14 nm² by 25 Å, with a dipole correction. Its k-mesh is 2×2 shifted for structures and 2×2 shifted for energies, which are extrapolated from a Gaussian smearing of 0.2 eV. Each energy had a search for lower electronic states. rev-vdW-DF2's also tested for a magnet, and the other methods have spin only where it found one. Wavenumbers are with the slab held still, so by the reduced mass the stretch of a bond to one of its atoms is too low, by up to about half where that atom is much the lighter. Reactants and products are each at their lowest found, and apart, from runs that aren't among those timed here. Atoms count as bonded within 1.22 times the sum of their covalent radii plus 0.1 Å, and hollows of different stacking aren't told apart.", "search": "The learned potential PET-MAD began 18 scans and 40 guesses with the bonds half made, and refined the lowest, which it also tried at 24 other places. Another learned potential climbed from 32 copies of the lowest tops. DFT tried 3 of the lowest paths, and a lower one may exist. Moves between sites and conformers are taken to be faster than the step. One calculator jumped between all these structures, which is the likely cause of any warning on its trajectory's energy.", "known_errors": ["Against 15 barriers of small molecules on Ru, Rh, Ir and NiAl, derived from measurements (three are those of functionals that match molecular beams, one of them RPBE), the mean absolute error was 0.41 eV (46% of the mean size) in rev-vdW-DF2, 0.50 (55%) in r²SCAN+rVV10, 0.35 (39%) in optB88-vdW and 0.16 (18%) in RPBE. On average rev-vdW-DF2 put the 7 from the gas 0.56 eV (77%) too low, the 5 splittings on the surface 0.29 eV (31%) too low and the 3 recombinations 0.28 eV (22%) too high. In rev-vdW-DF2, 29 differences between them of over 0.2 eV (0.87 on average) were 58% off, and 86% had the right sign. So rev-vdW-DF2 missed our pass mark (0.2 eV and 25%, with differences under 50% off and 85% right in sign). RPBE met it. Trends between faces are barely tested. No measured case had a halogen, a precursor or a large ligand, or was on Mo or a silicide.", "In all 26 whole reactions that were checked against tabulated enthalpies (of metal halides, carbonyls and RuO₄), all four methods put the way from the gaseous precursor to the film too far uphill, by a mean 1.6 to 1.9 eV a molecule (47% to 57% of the mean size). Their spread doesn't show this error, and how it's shared among the steps is unknown.", "A random 162 steps were searched again on PET-MAD alone, about three times as hard and from another seed. In rev-vdW-DF2 its top was over 0.1 eV lower (about 14% of a typical barrier) in 24, and that much higher in 11. Only 10 of the lower ones were converged saddles that lead to the products, and those were at most 0.5 eV lower.", "As a test of the program alone, VASP made r²SCAN+rVV10 single points on the same structures for 1099 steps of smaller fragments without spin. Its barriers differed from our DFT code's by a mean 0.004 eV (0.6% of their mean size), and by at most 0.03."], "outcome": "The top is a saddle that was converged on DFT's forces, with a negative curvature along its mode. DFT relaxations from its two sides gave the structures before and after it. Those could stop at 0.05 eV/Å, so either may be a shelf and no true minimum.", "top_above_the_reactants_eV": {"r²SCAN+rVV10": 1.22, "optB88-vdW": 1.05, "RPBE": 0.88}, "reaction_energy_eV": {"rev-vdW-DF2": 0.41, "r²SCAN+rVV10": 0.54, "optB88-vdW": 0.43, "RPBE": 0.01, "range": "0.53 eV, 153% of their mean size (0.13 eV without RPBE)", "signs": "too near zero to tell"}, "rates": {"about": "By transition-state theory, at kT/h over the highest in free energy of the top and the two sides, with no tunnelling, diffusion or count of equivalent paths. Where two fragments meet, a constant is per site, and is to be multiplied by both coverages. The adsorbate's atoms vibrate harmonically on a rigid slab, with imaginary modes and those under 50 cm⁻¹ raised to that, which understates the entropy of what is loosely bound.", "°C": [200, 300, 400], "forward": {"rev-vdW-DF2_zero_point_change_to_the_top_eV": -0.05, "rev-vdW-DF2_prefactor_over_the_top_at_300_°C_per_s": "2.6e+13", "log10_rate_constant_per_s": {"rev-vdW-DF2": [2.4, 4.4, 5.7], "r²SCAN+rVV10": [0.9, 3.2, 4.7], "optB88-vdW": [2.7, 4.6, 6.0], "RPBE": [4.5, 6.1, 7.2], "range": [3.6, 2.9, 2.5], "range_without_RPBE": [1.8, 1.4, 1.3]}}, "backward": {"rev-vdW-DF2_zero_point_change_to_the_top_eV": 0.02, "rev-vdW-DF2_prefactor_over_the_top_at_300_°C_per_s": "3.4e+11", "log10_rate_constant_per_s": {"rev-vdW-DF2": [4.2, 5.5, 6.4], "r²SCAN+rVV10": [4.2, 5.4, 6.3], "optB88-vdW": [4.8, 5.9, 6.7], "RPBE": [2.1, 3.7, 4.8], "range": [2.7, 2.2, 1.9], "range_without_RPBE": [0.6, 0.5, 0.4]}}}, "in_rev-vdW-DF2": {"apart": {"Hf(N(CH3)2)2(Cp)*": "Hf to 3 Hf and 2 Si; N to 1 Hf (×2)", "Hf(N(CH3)2)(Cp)*": "Hf to 4 Hf and 2 Si; N to 1 Hf", "N(CH3)2*": "N to 1 Hf"}, "along_the_path": {"before": {"eV_against_the_top_on_the_structures_mesh": -0.53, "parting_Hf1–N6_Å": 2.26, "bonded": "Hf to 3 Hf and 1 Si; N to 1 Hf (×2)"}, "top": {"eV_against_the_top_on_the_structures_mesh": 0.0, "parting_Hf1–N6_Å": 3.2, "bonded": "Hf to 2 Hf and 1 Si; N to 1 Hf (×2)"}, "after": {"eV_against_the_top_on_the_structures_mesh": -0.23, "parting_Hf1–N6_Å": 4.31, "bonded": "Hf to 3 Hf and 1 Si; N to 1 Hf (×2)"}}, "at_the_top": {"bonds_to_the_slab_Å": {"Hf1–Si(s)": [2.86], "Hf1–Hf(s)": [2.89, 3.31], "N6–Hf(s)": [2.17], "N15–Hf(s)": [2.34]}, "own_bonds_Å": {"C2–N6": 1.47, "N6–C7": 1.47, "Hf1–N15": 2.18, "C11–N15": 1.47, "Hf1–C16": 2.73, "N15–C16": 1.47, "Hf1–C20": 2.48, "Hf1–C22": 2.5, "C20–C22": 1.42, "Hf1–C24": 2.52, "C22–C24": 1.42, "Hf1–C26": 2.5, "C24–C26": 1.43, "Hf1–C28": 2.48, "C20–C28": 1.42, "C26–C28": 1.42}, "bader_charge_e": -0.12, "bader_charges_e": {"Hf1": 1.63, "C2": 0.31, "N6": -1.16, "C7": 0.31, "C11": 0.3, "N15": -1.21, "C16": 0.27, "C20": -0.17, "C22": -0.15, "C24": -0.16, "C26": -0.15, "C28": -0.14}, "work_function_eV": {"clean": 4.4, "with_it": 3.73}, "d_band_centre_of_the_bonded_atoms_when_clean_eV": 1.4, "largest_move_of_a_slab_atom_Å": 0.37, "wavenumbers_cm-1": "81i 44 49 62 74 84 89 103 127 135 167 187 207 212 224 236 255 263 275 279 284 290 316 378 389 469 485 587 591 773 781 782 825 830 868 872 886 895 991 1006 1016 1032 1043 1050 1053 1065 1089 1106 1108 1113 1115 1191 1193 1239 1350 1358 1376 1379 1381 1398 1405 1414 1416 1421 1425 1431 1435 1439 1452 1468 2841 2850 2861 2881 2888 2895 2901 2934 2940 2968 2994 3001 3047 3132 3139 3146 3152", "structure_Å": "Hf1 0.00 0.00 1.82; C2 -3.83 -0.35 2.75; H3 -3.81 -1.28 2.16; H4 -4.90 -0.08 2.89; H5 -3.41 -0.55 3.76; N6 -3.11 0.73 2.07; C7 -3.25 1.93 2.89; H8 -4.31 2.28 2.91; H9 -2.64 2.76 2.50; H10 -2.96 1.74 3.95; C11 1.20 -2.99 2.67; H12 2.18 -2.78 2.20; H13 0.98 -4.06 2.57; H14 1.29 -2.76 3.76; N15 0.16 -2.16 2.05; C16 -1.10 -2.30 2.79; H17 -0.93 -2.23 3.88; H18 -1.63 -3.24 2.56; H19 -1.81 -1.50 2.50; C20 -0.20 0.98 4.08; H21 -1.15 0.90 4.61; C22 0.20 2.05 3.24; H23 -0.39 2.92 2.97; C24 1.51 1.77 2.77; H25 2.12 2.46 2.18; C26 1.93 0.53 3.33; H27 2.89 0.04 3.17; C28 0.87 0.04 4.14; H29 0.88 -0.87 4.72; Hf(s) -0.10 0.76 -0.97; Hf(s) 0.34 -2.57 -0.25; Si(s) 2.11 -0.58 -0.03; Hf(s) -3.30 1.02 -0.08"}}, "notes": ["Whatever has over nine atoms other than H is in a wider cell than the rest. Each energy is taken against its own cell's clean slab."], "run_times": ["a search for a fragment's poses with the learned potential PET-MAD (125 atoms): 2,122 s on 16 vCPUs (Intel Xeon).", "a search for a step's saddles with the learned potential PET-MAD (125 atoms): 1,705 s on 16 vCPUs (AMD EPYC).", "rev-vdW-DF2 search for a saddle and its ends in our DFT code, with the learned potential PET-MAD choosing the steps, 2 runs (125 atoms): 2,530 to 7,687 s each on 16 vCPUs (AMD EPYC).", "rev-vdW-DF2 relaxation of a slab in our DFT code (96 atoms): 89 s on 16 vCPUs (AMD EPYC).", "rev-vdW-DF2 single point on a slab in our DFT code, with a search for lower electronic states, 3 runs (96 to 125 atoms): 130 to 847 s each on 16 vCPUs (AMD EPYC, Intel Xeon).", "r²SCAN+rVV10 single point on a slab in our DFT code, with a search for lower electronic states, 2 runs (96 to 125 atoms): 327 to 496 s each on 16 vCPUs (Intel Xeon).", "optB88-vdW single point on a slab in our DFT code, with a search for lower electronic states, 2 runs (96 to 125 atoms): 103 to 138 s each on 16 vCPUs (AMD EPYC, Intel Xeon).", "RPBE single point on a slab in our DFT code, with a search for lower electronic states, 2 runs (96 to 125 atoms): 66 to 74 s each on 16 vCPUs (AMD EPYC, Intel Xeon).", "searches for saddles and their ends with a learned potential, and not DFT (125 atoms): 27 s on one shared H100.", "rev-vdW-DF2 force constants of an adsorbate by finite differences in our DFT code, 5 runs (125 atoms): 1,783 to 2,816 s each on 16 vCPUs (AMD EPYC, Intel Xeon)."]}